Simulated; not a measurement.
{"formula": "Ta6RuRh", "space_group": "I4/mmm", "property": "electric field gradients and quadrupole couplings", "method": {"name": "r²SCAN", "program": "dft", "known_error": "In our tests on 74 crystals, 83 quadrupole couplings of various elements lay typically 10% from the measured ones, and within 25% four times in five, though small ones can be far off."}, "notes": ["The gradients are for atoms at rest. Vzz is the tensor's principal value of largest size. A coupling is the size of eQVzz/h, for the isotope's tabulated quadrupole moment Q (Stone, IAEA, INDC(NDS)-0833, 2021). A site's number counts its element's sites in the structure's order.", "Spin–orbit coupling is left out, which can move the gradients at and beside Ta. In our tests it moved some heavy elements' by next to nothing, and Bi's in Bi₂Se₃ by over half."], "caution": "Some of these results are doubtful; see the notes after them.", "values": {"sites": {"Ta1": {"Vzz_1e21_V_per_m2": 23.1, "asymmetry": 0.0, "isotope": "181Ta", "quadrupole_coupling_size_MHz": 1774, "highest_NQR_line_MHz": 380}, "Ta2": {"Vzz_1e21_V_per_m2": 1.76, "asymmetry": 0.31, "isotope": "181Ta", "quadrupole_coupling_size_MHz": 135, "highest_NQR_line_MHz": 28.7}, "Ru": {"Vzz_1e21_V_per_m2": -12.6, "asymmetry": 0.0, "Vzz_axis": "along c", "isotope": "101Ru", "quadrupole_coupling_size_MHz": 140, "highest_NQR_line_MHz": 42.0}, "Rh": {"Vzz_1e21_V_per_m2": -8.3, "asymmetry": 0.0}}}, "structure": {"cell": {"a": 4.554, "c": 12.989}, "sites": [["Ta", "4e", 0, 0, 0.2498], ["Ta", "8g", 0, 0.5, 0.1222], ["Ru", "2a", 0, 0, 0], ["Rh", "2b", 0, 0, 0.5]], "relaxed_in": "r²SCAN", "starting_structure": "a calculated one from the Alexandria database"}, "ground_state": {"method": "r²SCAN", "program": "dft", "energy_above_hull_meV_per_atom": 43, "magnetic_order": "none"}, "notes_on_the_results": {"notes": ["By Löwdin's projections, Ru's d orbitals hold 7.36 electrons, and dxy + dx²−y² − (dxz + dyz)/2 − dz² is −0.01, with z along the axis of Vzz. These counts move charge from anions to cations, so they compare only between sites with like neighbours, and to about 0.03 electron. A positive imbalance makes Vzz more positive, but uneven p orbitals, which aren't counted, often outweigh it.", "At Ta1, Ta2 and Rh, a coarser mesh of k-points may change the gradient by up to a quarter, or by 0.04 × 10²¹ V/m² where it is small."]}, "run_times": {"this_property": ["r²SCAN single point with electric field gradients (8 atoms, 3,087 k-points): 11 s on 16 vCPUs (AMD EPYC).", "r²SCAN single point with electric field gradients (8 atoms, 1,600 k-points): 25 s on 4 vCPUs (AMD EPYC).", "r²SCAN single point (8 atoms, 800 k-points): 21 s on 4 vCPUs (AMD EPYC).", "Together these used 6.0 vCPU-minutes."]}}